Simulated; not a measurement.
{"formula": "LaY3Co8", "space_group": "R3m", "property": "magnetic moments under pressure", "method": {"name": "r²SCAN, from cells of slightly less and more volume with the shape and atoms relaxed, at 0 K", "program": "dft", "known_error": "In our tests of r²SCAN on three strongly magnetic metals, the net moment's fall with pressure was within 12% of the measured one in two of them, but three times too small in YFe₂, and in 29 crystals whose d ln m/d ln V was 1 or more, another meta-GGA found no magnetic order in half, and typically differed by a factor of two in the rest."}, "notes": ["The remaining notes are on the crystal's structure and ground state.", "r²SCAN puts the magnetic metals Cr, Fe and Co too low in energy beside many of their compounds, so one that has been made can seem unstable, most of all where that element is among its competing phases.", "r²SCAN can give a metal moments that are too large, or that the real one lacks, and can choose the wrong order."], "structure": {"cell": {"a": 5.18, "c": 24.415}, "sites": [["La", "3a", 0, 0, 0], ["Y", "3a", 0, 0, 0.1276], ["Y", "3a", 0, 0, 0.5037], ["Y", "3a", 0, 0, 0.6306], ["Co", "3a", 0, 0, 0.3156], ["Co", "3a", 0, 0, 0.8157], ["Co", "9b", 0.1635, 0.8365, 0.4017], ["Co", "9b", 0.1707, 0.8293, 0.896]], "relaxed_in": "r²SCAN", "starting_structure": "a calculated one from the Alexandria database"}, "values": {"log_moment_slope_with_log_volume": 1.15, "hydrostatic_bulk_modulus_GPa": 111}, "ground_state": {"method": "r²SCAN", "program": "dft", "energy_above_hull_meV_per_atom": 97, "magnetic_order": "ferromagnetic"}, "notes_on_the_results": {"notes": ["With 2% less and more volume (steps of 0.02 in ln V), and the shape and atoms relaxed, in the same magnetic order, the pressure changes by +2.32 and −2.12 GPa, which is a bulk modulus of 111 GPa. Each 1% of volume changes a by 0.35% and c by 0.29%.", "The integral of the spin density's size, which is 1.30 μB per atom, changes by −2.32% when squeezed and by +2.29% when stretched, so d ln m/d ln V is 1.15. The net moment changes by −0.057 and +0.055 μB per formula unit."]}, "run_times": {"this_property": ["r²SCAN relaxation in a fixed cell, 5 runs (12 atoms, 500 k-points, spin-polarised): from 34 s (3 steps) to 88 s (4 steps) on 16 vCPUs, summing to 3.9 min."]}}